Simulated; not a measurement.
{"material": "amorphous SiO₂/largely crystalline HfO₂ with an oxide layer of 50% La and 50% Mg", "family": "dipole layers between amorphous silica and largely crystalline hafnia", "design": {"dopant": "La", "codopant": "Mg", "share": 50}, "added_cations_1e14_per_cm2": {"La": 3.63, "Mg": 3.63}, "method": "Learned potentials made this structure. NEP89 quenched the two films, and PET-MAD relaxed them, and then, with every mass set to 25 u, melted the middle of the stack at 5000 K, held it at 3200 K for 4.5 ps, cooled it to 1400 K in 9 ps and then to 100 K, and relaxed it. r²SCAN at 500 eV (PAW, Γ point, dipole correction) then relaxed it for up to 12 steps, towards 0.12 eV/Å. Atoms tagged 0 stayed where the potentials put them, and those tagged 2 moved as one body. The undoped stacks' and crystalline oxides' values were calculated beforehand in the DFT code, with the same PAW files. A threshold shift is the vacuum step of a blank, which is the same stack with a layer of HfO₂, less this stack's.", "check_against_measurements": "This method missed its check: for six elements, differences between mean shifts were 0.32 V off, where 0.25 was allowed and predicting no change gives 0.44. That supports a large change's direction, and not its size. The other quantities are unchecked.", "limits": "There is no silicon channel, gate metal or fixed charge, and the layer was put at the interface by hand. The potentials have no explicit long-range electrostatics. PET-MAD's energies favour large dipoles more than r²SCAN's do, so it probably exaggerates differences between layers. The slab's free faces can set its gap. The melt's height is fixed by an assumed volume for each oxide, which the added thickness mostly repeats.", "note": "This is one small glass. Its step scatters from glass to glass by 0.6 to 1.2 V, depending on the layer, so only the mean of many is a prediction. A state's shares are as the DFT code divides it among the atoms, and another division would give other shares.", "zero_of_the_shifts": "The blank only adds HfO₂ to HfO₂, which should shift nothing, yet its vacuum step lies 0.26 ± 0.05 V from that of the stack with no layer, for an unknown cause. So the zero of these shifts is unsure by about that much, and those from the blank were mostly more negative than the measured ones.", "threshold_shift_of_all_cells_V": {"mean": -0.512, "standard_error": 0.077, "cells": 128, "mean_from_the_stack_with_no_layer": -0.247}, "r2SCAN": {"vacuum_step_hafnia_less_silica_eV": 0.412, "slab_gap_eV": 3.384, "highest_filled_state_shares": {"O": 0.96, "Si": 0.0, "Hf": 0.04, "La": 0.0, "Mg": 0.0}, "lowest_empty_state_shares": {"O": 0.66, "Si": 0.2, "Hf": 0.03, "La": 0.08, "Mg": 0.03}, "threshold_shift_V": -1.794, "largest_force_left_eV_per_angstrom": 0.089, "dopants": {"La": {"effective_coordination_number": 5.35, "oxygen_bond_angstrom": 2.419, "share_of_its_oxygens_on_Si": 0.5, "share_of_its_oxygens_on_Hf": 0.55}, "Mg": {"effective_coordination_number": 3.97, "oxygen_bond_angstrom": 1.974, "share_of_its_oxygens_on_Si": 0.43, "share_of_its_oxygens_on_Hf": 0.57}}, "Si_O_Si_bridges": 43, "oxygens_on_one_Si": 10, "O_O_bonds": 0}, "structure_from_the_learned_potentials": {"cell_angstrom": [10.5, 10.5, 29.0], "elements": "O O O O O O O O Si O Si O O O Si O Si O O Si O Si O O Si Si Si O O O Si O O O Si O Si O O O Si O O O O O O O O Si Si Si Si O Si O O O O Si O O Si O Si O Si O O O Si Si Hf O O Hf Hf O O O O Hf O O O O O Hf O Hf O O O O Hf O O Hf O Hf O Hf O O O O O O Hf O O O O Hf Hf Hf O Hf O O Hf O O O Hf O Hf O O O Hf Hf O O Hf O Hf O O O Hf O Hf O O La O O La La Mg Mg O La Mg O O O O O Mg O", "tags": "001010101101101100101000000111100101010101101000101000101111001110101011212122221212212111121121211212122211222212112122112122122122112111121211111111111111111111", "positions_angstrom": [[5.346, 7.885, 5.594], [6.791, 5.822, 5.995], [6.609, 0.358, 10.479], [0.037, 2.566, 6.81], [6.316, 7.846, 10.088], [3.437, 4.273, 8.229], [6.039, 6.731, 12.681], [1.665, 0.792, 5.842], [3.512, 8.918, 11.259], [9.029, 1.456, 9.812], [1.586, 2.216, 6.604], [7.572, 4.747, 10.287], [10.414, 2.92, 11.47], [2.336, 8.826, 7.34], [7.88, 0.306, 9.548], [1.742, 3.528, 9.952], [7.77, 0.373, 6.443], [4.191, 5.452, 5.97], [5.784, 4.061, 11.809], [1.474, 7.513, 7.817], [8.368, 4.63, 12.879], [8.383, 5.905, 6.264], [7.542, 0.557, 8.038], [5.347, 9.317, 7.79], [9.937, 8.491, 6.054], [5.214, 8.133, 8.905], [2.143, 9.734, 5.979], [3.175, 4.023, 12.384], [3.992, 9.357, 16.693], [3.864, 8.502, 9.733], [9.248, 1.768, 11.351], [5.153, 6.782, 7.99], [8.458, 3.424, 8.129], [4.77, 1.956, 12.821], [2.932, 2.97, 9.044], [3.058, 10.43, 11.493], [5.375, 6.476, 6.393], [10.418, 8.176, 11.497], [8.534, 5.994, 7.889], [2.507, 7.729, 11.797], [9.028, 3.075, 6.631], [7.834, 8.64, 12.161], [10.017, 4.862, 9.615], [8.937, 9.77, 6.144], [0.946, 5.62, 11.514], [9.098, 7.178, 5.517], [3.725, 9.862, 5.538], [1.899, 6.135, 7.037], [8.771, 9.449, 9.862], [8.52, 4.809, 9.0], [6.368, 7.977, 11.741], [2.922, 4.879, 6.798], [5.168, 9.394, 6.162], [10.449, 7.977, 7.508], [9.17, 9.229, 11.407], [0.84, 8.941, 5.275], [5.016, 8.982, 12.029], [0.085, 2.935, 13.993], [5.797, 1.438, 15.454], [4.82, 2.415, 14.545], [6.382, 10.398, 5.729], [2.355, 1.893, 7.99], [1.13, 7.18, 11.02], [4.071, 2.554, 10.243], [9.363, 3.952, 14.152], [8.192, 1.866, 5.935], [4.39, 3.242, 11.756], [2.261, 3.598, 6.006], [1.45, 7.247, 9.434], [8.988, 4.465, 5.78], [0.53, 4.249, 10.68], [7.401, 3.994, 11.728], [3.859, 2.411, 23.3], [3.965, 0.738, 19.172], [2.57, 4.164, 23.67], [0.17, 4.051, 18.213], [1.194, 4.163, 22.2], [0.072, 9.413, 21.904], [7.851, 5.906, 21.709], [7.846, 9.408, 21.709], [6.264, 9.661, 17.947], [3.856, 9.411, 23.301], [7.262, 7.485, 16.721], [5.325, 5.912, 21.902], [5.01, 7.661, 23.721], [9.372, 2.418, 17.64], [2.598, 9.411, 21.717], [0.174, 0.71, 18.371], [6.679, 7.786, 20.032], [5.392, 4.067, 18.323], [3.856, 4.075, 19.705], [7.816, 7.66, 23.662], [2.224, 7.108, 14.824], [1.223, 9.638, 17.753], [1.193, 7.664, 22.202], [4.995, 6.765, 15.58], [2.565, 0.661, 23.672], [7.558, 9.541, 19.609], [4.117, 2.695, 17.485], [3.862, 5.911, 23.298], [9.185, 3.946, 19.665], [6.445, 4.163, 22.195], [1.417, 7.389, 20.127], [10.256, 7.664, 23.725], [5.012, 4.162, 23.722], [2.568, 7.664, 23.673], [6.638, 2.059, 17.933], [1.238, 0.933, 20.046], [9.104, 9.411, 23.293], [2.601, 5.915, 21.716], [0.074, 2.414, 21.904], [5.32, 9.414, 21.905], [6.556, 3.958, 19.959], [9.106, 2.412, 23.293], [7.885, 1.784, 16.339], [4.927, 0.612, 17.511], [5.008, 0.663, 23.724], [7.958, 2.35, 19.618], [7.814, 0.664, 23.658], [10.254, 0.662, 23.722], [5.331, 7.743, 17.232], [9.597, 5.347, 14.921], [7.817, 4.165, 23.671], [10.058, 5.967, 18.089], [6.437, 0.663, 22.192], [7.848, 2.42, 21.71], [2.041, 8.79, 15.914], [0.077, 5.914, 21.909], [10.259, 4.161, 23.724], [5.163, 3.988, 14.632], [1.191, 0.663, 22.2], [9.106, 5.91, 23.296], [9.059, 0.6, 19.531], [1.481, 2.24, 17.944], [6.44, 7.663, 22.192], [9.121, 8.532, 18.682], [0.526, 7.754, 18.407], [8.833, 0.109, 16.406], [6.628, 0.749, 20.16], [2.6, 2.409, 21.718], [2.863, 5.917, 19.547], [5.322, 2.414, 21.904], [2.811, 2.256, 19.582], [1.434, 4.356, 19.772], [6.942, 4.787, 17.302], [3.848, 6.016, 13.674], [9.632, 0.272, 12.035], [3.248, 2.122, 14.881], [7.086, 5.639, 15.174], [7.984, 5.987, 19.256], [0.707, 6.085, 15.735], [5.066, 0.505, 11.496], [0.131, 7.923, 16.266], [1.673, 1.365, 13.263], [2.494, 3.008, 16.421], [4.785, 6.166, 18.499], [2.286, 6.876, 17.815], [7.863, 2.428, 11.878], [8.155, 3.176, 14.96], [1.64, 10.177, 14.653], [8.812, 8.691, 16.639], [1.303, 4.455, 16.578]]}, "structure_after_r2SCAN": {"cell_angstrom": [10.5, 10.5, 29.0], "elements": "O O O O O O O O Si O Si O O O Si O Si O O Si O Si O O Si Si Si O O O Si O O O Si O Si O O O Si O O O O O O O O Si Si Si Si O Si O O O O Si O O Si O Si O Si O O O Si Si Hf O O Hf Hf O O O O Hf O O O O O Hf O Hf O O O O Hf O O Hf O Hf O Hf O O O O O O Hf O O O O Hf Hf Hf O Hf O O Hf O O O Hf O Hf O O O Hf Hf O O Hf O Hf O O O Hf O Hf O O La O O La La Mg Mg O La Mg O O O O O Mg O", "tags": "001010101101101100101000000111100101010101101000101000101111001110101011212122221212212111121121211212122211222212112122112122122122112111121211111111111111111111", "positions_angstrom": [[5.346, 7.885, 5.594], [6.791, 5.822, 5.995], [6.514, 0.445, 10.452], [0.037, 2.566, 6.81], [6.293, 7.877, 10.102], [3.437, 4.273, 8.229], [5.897, 6.814, 12.689], [1.665, 0.792, 5.842], [3.463, 8.987, 11.193], [8.968, 1.496, 9.819], [1.586, 2.216, 6.604], [7.483, 4.757, 10.203], [10.401, 2.933, 11.453], [2.336, 8.826, 7.34], [7.812, 0.353, 9.567], [1.693, 3.557, 9.883], [7.77, 0.373, 6.443], [4.191, 5.452, 5.97], [5.716, 4.109, 11.762], [1.474, 7.513, 7.817], [8.3, 4.767, 12.745], [8.383, 5.905, 6.264], [7.542, 0.557, 8.038], [5.347, 9.317, 7.79], [9.937, 8.491, 6.054], [5.214, 8.133, 8.905], [2.143, 9.734, 5.979], [3.061, 4.184, 12.223], [3.598, 9.604, 16.61], [3.84, 8.484, 9.697], [9.182, 1.827, 11.352], [5.153, 6.782, 7.99], [8.458, 3.424, 8.129], [4.569, 2.083, 12.796], [2.932, 2.97, 9.044], [2.972, 10.492, 11.369], [5.375, 6.476, 6.393], [10.351, 8.218, 11.468], [8.534, 5.994, 7.889], [2.449, 7.808, 11.755], [9.028, 3.075, 6.631], [7.756, 8.696, 12.182], [9.985, 4.884, 9.654], [8.937, 9.77, 6.144], [0.906, 5.674, 11.514], [9.098, 7.178, 5.517], [3.725, 9.862, 5.538], [1.899, 6.135, 7.037], [8.689, 9.495, 9.884], [8.52, 4.809, 9.0], [6.282, 8.042, 11.758], [2.922, 4.879, 6.798], [5.168, 9.394, 6.162], [10.449, 7.977, 7.508], [9.095, 9.271, 11.425], [0.84, 8.941, 5.275], [4.948, 9.085, 11.975], [-0.146, 3.089, 14.0], [5.447, 1.597, 15.361], [4.513, 2.607, 14.479], [6.382, 10.398, 5.729], [2.355, 1.893, 7.99], [1.073, 7.232, 11.007], [4.035, 2.568, 10.237], [9.106, 4.081, 14.116], [8.192, 1.866, 5.935], [4.296, 3.36, 11.722], [2.261, 3.598, 6.006], [1.423, 7.256, 9.426], [8.988, 4.465, 5.78], [0.53, 4.278, 10.693], [7.322, 4.06, 11.668], [3.343, 2.701, 23.112], [3.465, 0.984, 19.048], [2.054, 4.454, 23.482], [-0.273, 4.33, 18.044], [0.677, 4.453, 22.012], [-0.445, 9.704, 21.716], [7.335, 6.196, 21.522], [7.329, 9.698, 21.521], [5.897, 9.928, 17.74], [3.34, 9.701, 23.113], [6.87, 7.728, 16.573], [4.808, 6.202, 21.714], [4.494, 7.951, 23.533], [8.937, 2.735, 17.434], [2.081, 9.702, 21.53], [-0.326, 0.997, 18.14], [6.164, 8.076, 19.812], [4.918, 4.338, 18.15], [3.358, 4.343, 19.498], [7.299, 7.95, 23.474], [1.819, 7.285, 14.71], [0.75, 9.929, 17.57], [0.676, 7.954, 22.014], [4.617, 7.041, 15.44], [2.048, 0.952, 23.484], [7.099, 9.83, 19.447], [3.695, 2.909, 17.313], [3.345, 6.201, 23.11], [8.726, 4.229, 19.473], [5.928, 4.453, 22.007], [0.928, 7.64, 19.95], [9.74, 7.954, 23.537], [4.496, 4.452, 23.535], [2.051, 7.954, 23.486], [6.213, 2.346, 17.775], [0.712, 1.23, 19.852], [8.588, 9.701, 23.105], [2.085, 6.205, 21.529], [-0.442, 2.704, 21.716], [4.804, 9.704, 21.717], [6.071, 4.256, 19.783], [8.59, 2.703, 23.106], [7.478, 1.993, 16.207], [4.511, 0.866, 17.442], [4.491, 0.953, 23.537], [7.483, 2.651, 19.461], [7.298, 0.954, 23.47], [9.738, 0.952, 23.534], [4.944, 8.011, 17.11], [9.254, 5.457, 14.933], [7.301, 4.455, 23.483], [9.645, 6.248, 17.884], [5.921, 0.953, 22.005], [7.332, 2.71, 21.522], [1.678, 8.945, 15.862], [-0.44, 6.204, 21.721], [9.742, 4.451, 23.536], [4.866, 4.174, 14.562], [0.675, 0.953, 22.012], [8.59, 6.2, 23.108], [8.563, 0.902, 19.325], [1.02, 2.495, 17.75], [5.924, 7.953, 22.004], [8.66, 8.796, 18.547], [0.056, 8.065, 18.261], [8.534, 0.378, 16.349], [6.121, 1.027, 19.957], [2.083, 2.699, 21.53], [2.38, 6.187, 19.369], [4.805, 2.704, 21.716], [2.309, 2.507, 19.42], [0.947, 4.63, 19.621], [6.493, 5.066, 17.158], [3.468, 6.162, 13.68], [9.542, 0.325, 12.038], [2.926, 2.36, 14.752], [6.774, 5.884, 15.046], [7.533, 6.278, 19.074], [0.301, 6.344, 15.685], [4.931, 0.646, 11.428], [-0.299, 8.192, 16.098], [1.479, 1.46, 13.173], [2.069, 3.234, 16.26], [4.31, 6.413, 18.309], [1.871, 7.306, 17.63], [7.808, 2.502, 11.862], [7.807, 3.32, 14.781], [1.405, 10.305, 14.51], [8.388, 8.955, 16.494], [1.044, 4.788, 16.541]]}, "run_times": ["melt and quench of 2 cells with the learned potential PET-MAD, 64 runs (162 atoms): 2,331 to 4,431 s each on 4 vCPUs (AMD EPYC, Intel Xeon).", "r²SCAN relaxation, 128 runs (162 atoms): 132 to 919 s each on 16 vCPUs (AMD EPYC, Intel Xeon).", "HSE06 single point, 4 runs (162 atoms): 407 to 680 s each on 16 vCPUs (AMD EPYC, Intel Xeon)."]}